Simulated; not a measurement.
{"formula": "NaYO2", "space_group": "C2/c", "property": "elastic stiffness", "method": {"name": "r²SCAN, from the stresses under strains of about 1% with the atoms relaxed, at 0 K", "program": "dft", "known_error": "In our tests of r²SCAN on semiconductors and insulators without moments, the bulk modulus was typically 6% from the measured one (167 crystals), and the shear modulus 4%, mostly too high (57)."}, "notes": ["The constants are the independent ones, in Voigt's notation, with x along a and y in the plane of a and b.", "The first three moduli are a polycrystal's, as Hill's means of Reuss's and Voigt's bounds, and they give the sound speeds and the Debye temperature. The hydrostatic bulk modulus is a single crystal's, in the limit of zero pressure. The minimum conductivity is Cahill's estimate of what vibrations alone would carry in the same solid fully disordered, at high temperature, and isn't the crystal's.", "An elastically stable crystal can still have unstable vibrations.", "The remaining notes are on the crystal's structure and ground state.", "The gap in r²SCAN is typically 20 to 30% too narrow, by our tests."], "structure": {"cell": {"a": 6.62, "b": 13.194, "c": 5.931, "beta": 122.95}, "sites": [["Na", "4e", 0, 0.0557, 0.25], ["Na", "4e", 0, 0.8196, 0.25], ["Y", "4e", 0, 0.3068, 0.25], ["Y", "4e", 0, 0.5673, 0.25], ["O", "8f", 0.2072, 0.4366, 0.2082], ["O", "8f", 0.2294, 0.3119, 0.7096]], "relaxed_in": "r²SCAN", "starting_structure": "a measured one from the Crystallography Open Database"}, "values": {"bulk_modulus_GPa": 101, "shear_modulus_GPa": 64.5, "young_modulus_GPa": 160, "poisson_ratio": 0.24, "elastically_stable": true, "elastic_constants_GPa": {"C11": 202, "C12": 74.2, "C13": 68.1, "C22": 238, "C23": 58.6, "C33": 124, "C44": 70.7, "C55": 69.6, "C66": 75.5, "C15": -7.5, "C25": -3.0, "C35": -22.1, "C46": -9.7}, "density_g_per_cm3": 4.4, "hydrostatic_bulk_modulus_GPa": 95.3, "bulk_modulus_bounds_GPa": [95.3, 107], "shear_modulus_bounds_GPa": [61.6, 67.4], "universal_anisotropy_index": 0.6, "bulk_over_shear_modulus": 1.57, "young_moduli_along_x_y_z_GPa": [156, 199, 90.4], "linear_compressibilities_along_x_y_z_per_TPa": [2.16, 2.0, 6.34], "longitudinal_sound_speed_km_per_s": 6.53, "transverse_sound_speed_km_per_s": 3.83, "mean_sound_speed_km_per_s": 4.25, "debye_temperature_K": 530, "minimum_lattice_thermal_conductivity_W_per_m_K": 1.4}, "ground_state": {"method": "r²SCAN", "program": "dft", "energy_above_hull_meV_per_atom": 0, "magnetic_order": "none"}, "run_times": {"this_property": ["r²SCAN relaxation in a fixed cell for the elastic constants, 9 runs (16 atoms, 90 k-points): from 11 s to 16 s (both of those: 4 steps) on 16 vCPUs (AMD EPYC), summing to 2.0 min."]}}